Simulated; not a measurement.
{"formula": "YNi3Si2", "space_group": "P6/mmm", "property": "magnetic moments under pressure", "method": {"name": "r²SCAN, from cells of slightly less and more volume with the shape and atoms relaxed, at 0 K", "program": "dft", "known_error": "In our tests of r²SCAN on three strongly magnetic metals, the net moment's fall with pressure was within 12% of the measured one in two of them, but three times too small in YFe₂, and in 29 crystals whose d ln m/d ln V was 1 or more, another meta-GGA found no magnetic order in half, and typically differed by a factor of two in the rest."}, "caution": "The crystal's structure or ground state is in some doubt; see the notes after the results.", "structure": {"cell": {"a": 5.141, "c": 3.597}, "sites": [["Y", "1a", 0, 0, 0], ["Ni", "3g", 0.5, 0, 0.5], ["Si", "2c", "1/3", "2/3", 0]], "relaxed_in": "r²SCAN", "starting_structure": "a calculated one from the Alexandria database"}, "values": {"log_moment_slope_with_log_volume": 1.44, "hydrostatic_bulk_modulus_GPa": 162}, "ground_state": {"method": "r²SCAN", "program": "dft", "energy_above_hull_meV_per_atom": 51, "magnetic_order": "ferromagnetic"}, "notes_on_the_results": {"notes": ["With 2% less and more volume (steps of 0.02 in ln V), and the shape and atoms relaxed, in the same magnetic order, the pressure changes by +3.38 and −3.09 GPa, which is a bulk modulus of 162 GPa. Each 1% of volume changes a by 0.40% and c by 0.21%.", "The integral of the spin density's size, which is 0.14 μB per atom, changes by −2.91% when squeezed and by +2.86% when stretched, so d ln m/d ln V is 1.44. The net moment changes by −0.021 and +0.021 μB per formula unit.", "The remaining notes are on the crystal's structure and ground state.", "The crystal lies 51 meV per atom above another structure of this formula, one from Alexandria in space group C2/m.", "DFT often gives a metal weak moments that the real one lacks, so this one's may not be real."]}, "run_times": {"this_property": ["r²SCAN relaxation in a fixed cell, 5 runs (6 atoms, 1,400 k-points, spin-polarised, 1 step): 8 to 17 s each on 16 vCPUs (Intel Xeon), summing to 56 s."]}}